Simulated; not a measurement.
{"formula": "Rb2YBiO4", "space_group": "P2/m", "property": "effective masses", "method": {"name": "r²SCAN without spin–orbit coupling or phonons, as the bare bands' conductivity masses, averaged over each edge's carriers at 300 K", "program": "The DFT code and BoltzTraP2 26.3.1", "known_error": "Without spin–orbit coupling, masses in compounds of Tl, Pb, Bi, Po or At can be far off, and in our tests on two lead chalcogenides were about four times the measured ones or more."}, "notes": ["A carrier's mass is the harmonic mean over directions.", "The distance to the next band is the least at one k-point, among the states within 0.1 eV of the edge.", "Spin–orbit coupling on its heavy atoms can change the masses markedly.", "Coordinates of k are in the reciprocal axes of the conventional cell.", "The remaining notes are on the crystal's structure and ground state.", "With spin–orbit coupling a gap in r²SCAN is usually too narrow, so it needn't be nearer the real one than the gap without."], "structure": {"cell": {"a": 6.168, "b": 3.542, "c": 6.824, "beta": 107.34}, "sites": [["Rb", "1a", 0, 0, 0], ["Rb", "1e", 0.5, 0.5, 0], ["Y", "1f", 0, 0.5, 0.5], ["Bi", "1g", 0.5, 0, 0.5], ["O", "2m", 0.215, 0, 0.6794], ["O", "2n", 0.2575, 0.5, 0.3136]], "relaxed_in": "r²SCAN", "starting_structure": "a calculated one from the Alexandria database"}, "values": {"electron_mass_mₑ": 0.8, "electron_masses_by_direction_mₑ": {"along b": 0.42, "at 12° from [101]": 0.89, "at 18° from [10−1]": 4.4}, "electron_density_of_states_mass_mₑ": 1.1, "effective_density_of_conduction_states_at_300_K_per_cm3": 3.1e+19, "conduction_bottom_at": "zone-boundary point k = (0, 0, 0.5)", "distance_to_the_next_conduction_band_eV": 1.48, "hole_mass_mₑ": 0.95, "hole_masses_by_direction_mₑ": {"at 2° from a": 0.47, "along b": 1.4, "at 2° from the normal to the ab plane": 3.0}, "hole_density_of_states_mass_mₑ": 1.1, "effective_density_of_valence_states_at_300_K_per_cm3": 3.1e+19, "valence_top_at": "zone-boundary point k = (0, 0.5, 0.5)", "distance_to_the_next_valence_band_eV": 1.59}, "ground_state": {"method": "r²SCAN", "program": "dft", "energy_above_hull_meV_per_atom": 69, "magnetic_order": "none"}, "notes_on_the_results": {"notes": ["The remaining notes are on the crystal's structure and ground state.", "Without spin–orbit coupling, a wide gap in r²SCAN of an oxide of Bi is typically within about 10% of the measured edge of absorption."]}, "run_times": {"this_property": ["r²SCAN single point with band energies (8 atoms, 72 k-points, bands at 109 k-points): 15 s on 4 vCPUs (Intel Xeon).", "r²SCAN single point with band energies, 4 runs (8 atoms, 72 k-points): from 3 s (bands at 286 k-points) to 11 s (bands at 320 k-points) on 16 vCPUs, summing to 24 s.", "BoltzTraP2, band interpolation and Boltzmann transport (8 atoms, 2 bands, 617 irreducible k-points): 7 s on 4 vCPUs (Intel Xeon).", "Together these used 7.9 vCPU-minutes."]}}